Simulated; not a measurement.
{"formula": "La2CuTiO6", "space_group": "P2_1/c", "property": "electric field gradients and quadrupole couplings", "method": {"name": "r²SCAN+U (U = 3 eV on Cu and 1.4 eV on Ti)", "program": "dft", "known_error": "In our tests on 74 crystals, none a known magnet or with a U, 83 quadrupole couplings lay typically 10% from the measured ones, but small ones can be far off, and in four salts with nearly degenerate d orbitals Fe's Mössbauer splittings were mostly 1.6 to 3 times too large."}, "notes": ["The gradients are for atoms at rest. Vzz is the tensor's principal value of largest size. A coupling is the size of eQVzz/h, for the isotope's tabulated quadrupole moment Q (Stone, IAEA, INDC(NDS)-0833, 2021). A site's number counts its element's sites in the structure's order.", "The gradients are those of the magnetic state, whose order, uneven filling of the orbitals or slight distortion can give a site a gradient or an asymmetry that the structure's symmetry forbids. Where it makes a site's atoms differ, the largest is given. An NQR line leaves out the hyperfine field of that order, which would split it.", "The remaining notes are on the crystal's structure and ground state.", "In our tests on ten oxides and oxychlorides of divalent Cu, the gap in r²SCAN with a U missed measured ones by 0.4 eV on average, and was from 1.0 too narrow to 0.4 too wide.", "r²SCAN+U can choose the wrong magnetic order, or give one to a crystal that really has none."], "caution": "Some of these results are doubtful; see the notes after them.", "values": {"sites": {"La": {"Vzz_1e21_V_per_m2": -11.9, "asymmetry": 0.7, "isotope": "139La", "quadrupole_coupling_size_MHz": 59.3, "highest_NQR_line_MHz": 12.1}, "Cu": {"Vzz_1e21_V_per_m2": 23.1, "asymmetry": 0.15, "Vzz_axis": "towards a neighbouring O", "isotope": "63Cu", "quadrupole_coupling_size_MHz": 123, "highest_NQR_line_MHz": 61.6}, "Ti": {"Vzz_1e21_V_per_m2": 2.34, "asymmetry": 0.91, "isotope": "49Ti", "quadrupole_coupling_size_MHz": 14.0, "highest_NQR_line_MHz": 2.73}, "O1": {"Vzz_1e21_V_per_m2": 4.7, "asymmetry": 0.17, "isotope": "17O", "quadrupole_coupling_size_MHz": 2.91, "highest_NQR_line_MHz": 0.868}, "O2": {"Vzz_1e21_V_per_m2": -2.14, "asymmetry": 0.53, "isotope": "17O", "quadrupole_coupling_size_MHz": 1.32, "highest_NQR_line_MHz": 0.379}, "O3": {"Vzz_1e21_V_per_m2": 2.25, "asymmetry": 0.88, "isotope": "17O", "quadrupole_coupling_size_MHz": 1.39, "highest_NQR_line_MHz": 0.376}}}, "structure": {"cell": {"a": 5.62, "b": 5.742, "c": 9.466, "beta": 126.04}, "sites": [["La", "4e", 0.2569, 0.0459, 0.7497], ["Cu", "2a", 0, 0, 0], ["Ti", "2d", 0.5, 0, 0.5], ["O", "4e", 0.17, 0.0218, 0.2486], ["O", "4e", 0.2621, 0.6918, 0.0416], ["O", "4e", 0.35, 0.2198, 0.0427]], "relaxed_in": "r²SCAN+U (U = 3 eV on Cu and 1.4 eV on Ti)", "starting_structure": "a calculated one from the Materials Project"}, "ground_state": {"method": "r²SCAN+U", "program": "dft", "energy_above_hull_meV_per_atom": 17, "magnetic_order": "antiferromagnetic"}, "notes_on_the_results": {"notes": ["Among the atoms of Cu, Vzz lies along 2 different directions.", "By Löwdin's projections, Cu's d orbitals hold 9.25 electrons, and dxy + dx²−y² − (dxz + dyz)/2 − dz² is +0.69, with z along the axis of Vzz. These counts move charge from anions to cations, so they compare only between sites with like neighbours, and to about 0.03 electron. A positive imbalance makes Vzz more positive, but uneven p orbitals, which aren't counted, often outweigh it.", "Where the asymmetry is near 1, Vzz's sign and axis say little.", "The remaining notes are on the crystal's structure and ground state.", "The electrons with a U may settle in several states, and this is the lowest that a search found in this cell."]}, "run_times": {"this_property": ["r²SCAN+U single point with electric field gradients (40 atoms, 80 k-points, spin-polarised): 69 s on 16 vCPUs (AMD EPYC).", "r²SCAN+U single point (40 atoms, 80 k-points, spin-polarised): 2.0 min on 16 vCPUs (AMD EPYC).", "Together these used 51 vCPU-minutes."]}}